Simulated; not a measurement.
{"formula": "Tl6TeO12", "space_group": "R-3", "property": "dielectric response", "method": {"name": "r²SCAN perturbation theory, at 0 K", "program": "dft", "known_error": "In our tests against measurements, in r²SCAN, electronic permittivities were typically 5% off (81 crystals)."}, "notes": ["The values leave out spin–orbit coupling."], "caution": "Some of these results are doubtful; see the notes after them.", "values": {"static_permittivity": null, "electronic_permittivity": null, "ionic_permittivity": null, "refractive_index": null, "principal_refractive_indices": null, "birefringence": null, "reflectance_below_the_gap": null, "electronic_polarisability_Å3_per_formula_unit": null, "static_permittivity_tensor": null, "electronic_permittivity_tensor": null, "born_charges_e": null, "infrared_active_frequencies_cm-1": null, "permittivity_that_each_adds": null, "other_optical_frequencies_cm-1": null, "highest_polar_longitudinal_frequency_cm-1": null}, "structure": {"cell": {"a": 9.711, "c": 9.519}, "sites": [["Tl", "18f", 0.0445, 0.2581, 0.6509], ["Te", "3a", 0, 0, 0], ["O", "18f", 0.0226, 0.2244, 0.399], ["O", "18f", 0.0387, 0.1833, 0.8885]], "relaxed_in": "r²SCAN", "starting_structure": "a measured one from the Crystallography Open Database"}, "ground_state": {"method": "r²SCAN", "program": "dft", "energy_above_hull_meV_per_atom": 0, "magnetic_order": "none"}, "notes_on_the_results": {"notes": ["The k-mesh may be coarse for the vibrations. It wasn't refined further, since a small error in their forces would change the static permittivity by under 4%.", "The numbers that follow are only as calculated, and are too unsure to count as results. In r²SCAN the gap is only 0.07 eV, under our limit of 0.1 eV, below which the response to a field may not be converged.", "Electronic permittivity ε∞, with the ions held: 7.08 in the plane of a and b and 9.22 along c, with a mean of 7.79. Well below the gap and above the vibrations, the mean gives a refractive index of 2.792, and the birefringence is 0.377, with the higher index for a field along c. The least direct gap is only 0.07 eV in r²SCAN, whose gaps are usually too narrow, so the electronic permittivity and the figures that grow with it may be too large. In our tests r²SCAN's ε∞ was 7% above measurement in GaAs, but 29% in Cu₂O, whose band edge has d states.", "Born charges in e, as means over directions: Tl +3.68, Te +5.30 (principal values +4.09, +5.91 and +5.91), O1 −2.27 (principal values −2.69, −2.21 and −1.92), O2 −2.29 (principal values −3.16, −1.93 and −1.77).", "Static permittivity, with the ions free and the cell held: 19.8 in the plane of a and b and 23.3 along c, with a mean of 21.0. Of the 13.2 that the ions add to the mean permittivity, 3.05 comes from the vibration at 144 cm⁻¹ (kinetic energy 45% O, 36% Te and 19% Tl), 1.91 from that at 123 cm⁻¹ (94% Tl) and 1.90 from that at 230 cm⁻¹ (92% O). The lowest vibration that adds 0.1 or more is at 66 cm⁻¹ (98% Tl), and adds 0.24. The polar vibrations' mean frequency, weighted by what each adds and taken over inverse squares, is 159 cm⁻¹.", "Optical vibrations at Γ, without the longitudinal shift, run from 63 to 695 cm⁻¹, and number 54. The lowest optical vibration's kinetic energy is 98% Tl, and the highest one's 100% O. With the field that a long polar wave brings, the polar vibrations reach 634 cm⁻¹ at most, so the highest frequency is still the 695 of one that isn't polar.", "The remaining notes are on the crystal's structure and ground state.", "In r²SCAN, a gap as narrow as this crystal's is often half the real one, or less."]}, "run_times": {"this_property": ["r²SCAN DFPT Γ-point phonons, permittivity and Born charges with their ground state (19 atoms, 160 k-points, 1,280-point k-mesh for the density and further k-points of its own for the field's response): 10 min on 16 vCPUs (Intel Xeon)."]}}